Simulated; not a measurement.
{"material": "MoTeSe on PtSe₂", "family": "stacked monolayers of transition-metal dichalcogenides", "design": {"first": "PtSe2", "second": "MoTeSe"}, "what": "The band offsets of one monolayer on another. The barrier for an electron is the second sheet's conduction edge less the first's, and for a hole the first's valence edge less the second's. Where a sheet's two faces are of different elements, the one named last faces the other sheet. A polar sheet's free structure may be given either way up. No sheet's stability was tested. Structures are Cartesian, in Å.", "method": "Each free sheet is relaxed in r²SCAN+rVV10 within its structure type, after a rough relaxation in PBEsol. Its band edges against the vacuum are HSE06's, with r²SCAN's shift by spin–orbit coupling. A slightly strained common cell, relaxed in r²SCAN+rVV10, adds the dipole that joining makes. It stands for a twisted or incommensurate stack, on which the spacing and binding depend. The sheets' mixing of states and screening of each other are left out, as are excitons, and an alloy is one ordered cell. All is in VASP, without spin polarisation.", "check_against_measurements": {"summary": "Five measured barriers for electrons, all between dichalcogenides of Mo, W or Pt, were missed by 0.07 eV on average, and the difference between two that share a sheet by 0.13 eV, against 0.29 for predicting no change. Three are differences of excitons' energies that neglect their binding, so are probably too small (Baranowski 2017, Catanzaro 2023, Zhao 2024), one is converted from a valence offset (Li 2021, with Goryca 2019's gaps), and the only one from tunnelling spectra was missed by 0.26 eV (Zhang 2025). No polar sheet, no sheet of Zr, Hf or Pd, and no gap or binding energy was checked.", "properties": {"barrier for electrons": {"bar": "missed, with only five measured junctions and four independent changes, where it asks for six of each (their error in a change was 0.13 eV, against 0.29 for predicting none)", "least_change_taken_as_resolved": "0.3 eV"}}, "failed": {"barrier for holes": "an error in a change of 1.12 eV, against a bar of 0.35 and 1.07 for predicting no change, mostly through three doubtful measurements among nine"}}, "caution": "Some of these results are doubtful; see the notes after them.", "first": {"name": "PtSe2", "formula": "PtSe2", "structure_type": "octahedra, like CdI₂", "edges_against_the_facing_vacuum_eV": {"r2SCAN": {"valence": -5.928, "conduction": -4.34}, "HSE06": {"valence": -6.099, "conduction": -4.167}, "HSE06_with_spin_orbit_shift": {"valence": -5.895, "conduction": -4.154}}, "edges_in_this_cell's_zone": ["Γ", "0.49 Å⁻¹ from Γ"], "gap_eV": 1.741, "least_direct_gap_eV": 2.075, "vacuum_rise_from_far_to_facing_side_eV": 0.0, "before_relaxing": {"symbols": ["Se", "Pt", "Se"], "cell": [[3.6608, 0.0, 0.0], [-1.8304, 3.170346, 0.0], [0.0, 0.0, 16.888908]], "positions": [[-0.0, 2.113564, 7.0], [0.0, 0.0, 8.444454], [1.8304, 1.056782, 9.888908]]}, "relaxed": {"symbols": ["Se", "Pt", "Se"], "cell": [[3.688999, 0.0, 0.0], [-1.844499, 3.194767, 0.0], [0.0, 0.0, 16.65252]], "positions": [[-0.0, 2.129845, 7.0], [-0.0, 0.0, 8.32626], [1.844499, 1.064922, 9.65252]]}}, "second": {"name": "MoTeSe", "formula": "MoTeSe", "structure_type": "trigonal prisms, like MoS₂", "edges_against_the_facing_vacuum_eV": {"r2SCAN": {"valence": -5.721, "conduction": -4.343}, "HSE06": {"valence": -5.924, "conduction": -4.208}, "HSE06_with_spin_orbit_shift": {"valence": -5.808, "conduction": -4.215}}, "edges_in_this_cell's_zone": ["K", "K"], "gap_eV": 1.592, "least_direct_gap_eV": 1.592, "vacuum_rise_from_far_to_facing_side_eV": 0.82, "before_relaxing": {"symbols": ["Se", "Mo", "Te"], "cell": [[3.3536, 0.0, 0.0], [-1.6768, 2.904303, 0.0], [0.0, 0.0, 17.613473]], "positions": [[-0.0, 1.936202, 7.0], [0.0, 0.0, 8.674731], [-0.0, 1.936202, 10.613473]]}, "relaxed": {"symbols": ["Se", "Mo", "Te"], "cell": [[3.423682, 0.0, 0.0], [-1.711841, 2.964995, 0.0], [0.0, 0.0, 17.458476]], "positions": [[-0.0, 1.976664, 7.0], [-0.0, 0.0, 8.606471], [-0.0, 1.976664, 10.458476]]}}, "alignment": "type I, with both carriers lowest in MoTeSe", "barriers_from_first_into_second_eV": {"electron": -0.086, "hole": -0.062}, "stack": {"principal_strains": [[0.0057, 0.0057], [-0.0056, -0.0056]], "spacing_A": 3.442, "rigid_binding_meV_per_A2": 16.22, "rise_of_second_sheet_by_the_dipole_eV": -0.025, "before_relaxing": {"symbols": ["Se", "Pt", "Se", "Se", "Pt", "Se", "Se", "Pt", "Se", "Se", "Pt", "Se", "Se", "Pt", "Se", "Se", "Pt", "Se", "Se", "Pt", "Se", "Se", "Pt", "Se", "Se", "Pt", "Se", "Se", "Pt", "Se", "Se", "Pt", "Se", "Se", "Pt", "Se", "Se", "Pt", "Se", "Se", "Pt", "Se", "Se", "Pt", "Se", "Se", "Pt", "Se", "Se", "Mo", "Te", "Se", "Mo", "Te", "Se", "Mo", "Te", "Se", "Mo", "Te", "Se", "Mo", "Te", "Se", "Mo", "Te", "Se", "Mo", "Te", "Se", "Mo", "Te", "Se", "Mo", "Te", "Se", "Mo", "Te", "Se", "Mo", "Te", "Se", "Mo", "Te", "Se", "Mo", "Te", "Se", "Mo", "Te", "Se", "Mo", "Te", "Se", "Mo", "Te", "Se", "Mo", "Te", "Se", "Mo", "Te", "Se", "Mo", "Te"], "cell": [[14.839976, 0.0, 0.0], [-7.419988, 12.851796, 0.0], [0.0, 0.0, 23.386996]], "positions": [[-0.0, 2.141966, 7.0], [0.0, 0.0, 8.32626], [1.854996, 1.070983, 9.65252], [-1.854997, 5.354915, 7.0], [-1.854997, 3.212949, 8.32626], [-1e-06, 4.283932, 9.65252], [-3.709994, 8.567864, 7.0], [-3.709994, 6.425898, 8.32626], [-1.854998, 7.496881, 9.65252], [-5.564991, 11.780813, 7.0], [-5.564991, 9.638847, 8.32626], [-3.709995, 10.70983, 9.65252], [3.709994, 2.141966, 7.0], [3.709994, 0.0, 8.32626], [5.56499, 1.070983, 9.65252], [1.854997, 5.354915, 7.0], [1.854997, 3.212949, 8.32626], [3.709993, 4.283932, 9.65252], [-0.0, 8.567864, 7.0], [-0.0, 6.425898, 8.32626], [1.854996, 7.496881, 9.65252], [-1.854998, 11.780813, 7.0], [-1.854997, 9.638847, 8.32626], [-1e-06, 10.70983, 9.65252], [7.419987, 2.141966, 7.0], [7.419988, 0.0, 8.32626], [9.274984, 1.070983, 9.65252], [5.56499, 5.354915, 7.0], [5.564991, 3.212949, 8.32626], [7.419987, 4.283932, 9.65252], [3.709993, 8.567864, 7.0], [3.709994, 6.425898, 8.32626], [5.56499, 7.496881, 9.65252], [1.854996, 11.780813, 7.0], [1.854997, 9.638847, 8.32626], [3.709993, 10.70983, 9.65252], [11.129981, 2.141966, 7.0], [11.129982, 0.0, 8.32626], [12.984978, 1.070983, 9.65252], [9.274984, 5.354915, 7.0], [9.274985, 3.212949, 8.32626], [11.129981, 4.283932, 9.65252], [7.419987, 8.567864, 7.0], [7.419988, 6.425898, 8.32626], [9.274984, 7.496881, 9.65252], [5.56499, 11.780813, 7.0], [5.564991, 9.638847, 8.32626], [7.419987, 10.70983, 9.65252], [11.244719, 0.62094, 12.92852], [12.416296, 2.199231, 14.534991], [11.244719, 0.62094, 16.386996], [8.901564, 6.032222, 12.92852], [10.073142, 7.610513, 14.534991], [8.901564, 6.032222, 16.386996], [8.511039, 2.650171, 12.92852], [9.682616, 4.228462, 14.534991], [8.511039, 2.650171, 16.386996], [0.700525, 12.119915, 12.92852], [9.292091, 0.84641, 14.534991], [0.700525, 12.119915, 16.386996], [6.167885, 8.061453, 12.92852], [7.339462, 9.639744, 14.534991], [6.167885, 8.061453, 16.386996], [5.777359, 4.679402, 12.92852], [6.948936, 6.257693, 14.534991], [5.777359, 4.679402, 16.386996], [5.386833, 1.29735, 12.92852], [6.558411, 2.875641, 14.534991], [5.386833, 1.29735, 16.386996], [3.434205, 10.090684, 12.92852], [4.605782, 11.668975, 14.534991], [3.434205, 10.090684, 16.386996], [3.043679, 6.708632, 12.92852], [4.215257, 8.286924, 14.534991], [3.043679, 6.708632, 16.386996], [2.653154, 3.326581, 12.92852], [3.824731, 4.904872, 14.534991], [2.653154, 3.326581, 16.386996], [-5.15736, 12.796325, 12.92852], [3.434205, 1.522821, 14.534991], [-5.15736, 12.796325, 16.386996], [0.309999, 8.737863, 12.92852], [1.481577, 10.316155, 14.534991], [0.309999, 8.737863, 16.386996], [-0.080526, 5.355812, 12.92852], [1.091051, 6.934103, 14.534991], [-0.080526, 5.355812, 16.386996], [-0.471052, 1.97376, 12.92852], [0.700526, 3.552052, 14.534991], [-0.471052, 1.97376, 16.386996], [6.55841, 11.443505, 12.92852], [0.31, 0.17, 14.534991], [6.55841, 11.443505, 16.386996], [-2.42368, 10.767094, 12.92852], [-1.252103, 12.345386, 14.534991], [-2.42368, 10.767094, 16.386996], [-2.814206, 7.385043, 12.92852], [-1.642629, 8.963334, 14.534991], [-2.814206, 7.385043, 16.386996], [11.635244, 4.002991, 12.92852], [-2.033154, 5.581282, 14.534991], [11.635244, 4.002991, 16.386996], [9.29209, 9.414274, 12.92852], [-4.376308, 10.992565, 14.534991], [9.29209, 9.414274, 16.386996]]}, "relaxed": {"symbols": ["Se", "Pt", "Se", "Se", "Pt", "Se", "Se", "Pt", "Se", "Se", "Pt", "Se", "Se", "Pt", "Se", "Se", "Pt", "Se", "Se", "Pt", "Se", "Se", "Pt", "Se", "Se", "Pt", "Se", "Se", "Pt", "Se", "Se", "Pt", "Se", "Se", "Pt", "Se", "Se", "Pt", "Se", "Se", "Pt", "Se", "Se", "Pt", "Se", "Se", "Pt", "Se", "Se", "Mo", "Te", "Se", "Mo", "Te", "Se", "Mo", "Te", "Se", "Mo", "Te", "Se", "Mo", "Te", "Se", "Mo", "Te", "Se", "Mo", "Te", "Se", "Mo", "Te", "Se", "Mo", "Te", "Se", "Mo", "Te", "Se", "Mo", "Te", "Se", "Mo", "Te", "Se", "Mo", "Te", "Se", "Mo", "Te", "Se", "Mo", "Te", "Se", "Mo", "Te", "Se", "Mo", "Te", "Se", "Mo", "Te", "Se", "Mo", "Te"], "cell": [[14.839976, 0.0, 0.0], [-7.419988, 12.851796, 0.0], [0.0, 0.0, 23.550096]], "positions": [[-1.6e-05, 2.141274, 7.004434], [-0.000295, 0.000235, 8.321218], [1.853968, 1.07772, 9.635057], [-1.855141, 5.354538, 7.003386], [-1.854823, 3.212368, 8.319461], [0.00192, 4.278678, 9.632955], [-3.708525, 8.568295, 7.001079], [-3.710219, 6.426923, 8.318558], [-1.848586, 7.496937, 9.631688], [-5.566299, 11.781756, 7.002443], [-5.564809, 9.638545, 8.316685], [-3.716829, 10.708135, 9.635518], [3.711046, 2.141801, 7.00298], [3.709, -0.000483, 8.318695], [5.567861, 1.067726, 9.6229], [1.854488, 5.354604, 7.0], [1.855629, 3.213132, 8.318145], [3.710752, 4.287605, 9.636699], [-0.000227, 8.568139, 7.004678], [0.000556, 6.425696, 8.31889], [1.853452, 7.496819, 9.636608], [-1.855218, 11.780972, 7.003568], [-1.855025, 9.639398, 8.320047], [-0.002003, 10.70919, 9.638373], [7.418994, 2.141495, 7.00261], [7.421046, -0.000636, 8.318209], [9.276447, 1.069386, 9.638765], [5.565817, 5.355564, 7.003718], [5.565187, 3.214095, 8.319614], [7.422632, 4.283146, 9.639066], [3.709683, 8.568812, 7.003276], [3.709255, 6.425764, 8.317371], [5.558531, 7.491588, 9.629765], [1.85577, 11.779638, 7.001804], [1.854461, 9.638639, 8.320161], [3.712468, 10.717715, 9.627298], [11.129807, 2.143488, 7.001283], [11.129994, 0.000961, 8.317269], [12.982128, 1.069005, 9.638095], [9.274892, 5.355003, 7.004064], [9.273931, 3.212249, 8.318512], [11.12416, 4.286584, 9.625833], [7.419321, 8.566448, 7.0024], [7.420651, 6.42552, 8.320783], [9.27639, 7.502093, 9.637092], [5.56592, 11.780901, 7.003669], [5.565455, 9.638779, 8.318921], [7.426814, 10.704744, 9.634032], [11.242141, 0.619448, 13.069809], [12.418091, 2.196087, 14.689267], [11.244759, 0.620526, 16.548962], [8.901645, 6.029212, 13.071725], [10.069747, 7.610637, 14.689281], [8.901273, 6.03188, 16.548671], [8.512184, 2.650311, 13.070392], [9.682705, 4.228089, 14.689027], [8.51141, 2.650548, 16.548957], [0.702952, 12.123802, 13.071266], [9.292256, 0.847336, 14.688613], [0.700571, 12.120041, 16.549125], [6.172433, 8.0666, 13.081555], [7.34081, 9.642635, 14.689906], [6.168458, 8.06151, 16.549416], [5.774265, 4.680327, 13.070454], [6.949021, 6.2569, 14.687661], [5.777544, 4.679685, 16.548556], [5.384827, 1.300349, 13.089306], [6.559658, 2.878159, 14.689476], [5.386779, 1.297544, 16.550096], [3.431636, 10.084499, 13.084253], [4.604002, 11.668816, 14.689649], [3.433826, 10.090459, 16.549786], [3.048267, 6.704547, 13.072436], [4.216266, 8.28457, 14.691022], [3.043911, 6.70821, 16.549405], [2.650183, 3.325392, 13.072563], [3.824672, 4.903082, 14.688728], [2.652483, 3.326639, 16.549017], [-5.1546, 12.789915, 13.075376], [3.431571, 1.522567, 14.690593], [-5.157625, 12.796162, 16.548804], [0.308853, 8.736688, 13.068922], [1.479042, 10.316095, 14.688489], [0.309646, 8.737844, 16.548386], [-0.080175, 5.361867, 13.077378], [1.093005, 6.93594, 14.688391], [-0.080292, 5.356324, 16.54912], [-0.468656, 1.976167, 13.07018], [0.69944, 3.55312, 14.688301], [-0.470783, 1.973693, 16.548606], [6.553464, 11.446321, 13.076413], [0.310303, 0.170889, 14.68721], [6.558364, 11.444044, 16.548955], [-2.420024, 10.767499, 13.074243], [-1.250699, 12.34515, 14.689916], [-2.423333, 10.766877, 16.549034], [-2.822344, 7.38423, 13.07962], [-1.642414, 8.962469, 14.687783], [-2.814429, 7.385191, 16.549489], [11.639869, 3.999589, 13.085987], [-2.032923, 5.582327, 14.691281], [11.635397, 4.002628, 16.549766], [9.292055, 9.415865, 13.068782], [-4.374676, 10.990901, 14.688993], [9.292134, 9.414525, 16.549287]]}}, "notes_on_the_results": {"warnings": ["One barrier is too near zero for this method to settle the type of alignment."]}, "run_times": ["r²SCAN+rVV10 relaxation of a free sheet in VASP, on 9×9 k-points, 2 runs (3 atoms): 258 to 276 s each on 16 vCPUs (Intel Xeon).", "r²SCAN and HSE06 bands of a free sheet in VASP, on 12×12 k-points (3 atoms): 101 s on 16 vCPUs (AMD EPYC).", "r²SCAN bands of a free sheet with spin–orbit coupling in VASP, on 24×24 k-points (3 atoms): 111 s on 16 vCPUs (AMD EPYC).", "r²SCAN and HSE06 bands of a free sheet in VASP, on 18×18 k-points (3 atoms): 312 s on 16 vCPUs (Intel Xeon).", "r²SCAN bands of a free sheet with spin–orbit coupling in VASP, on 36×36 k-points (3 atoms): 416 s on 16 vCPUs (Intel Xeon).", "r²SCAN+rVV10 search for the stack's spacing in VASP, on 2×2 k-points (105 atoms): 4,557 s on 60 vCPUs (AMD EPYC).", "r²SCAN+rVV10 relaxation of the stack in VASP, on 2×2 k-points (105 atoms): 1,702 s on 60 vCPUs (Intel Xeon).", "r²SCAN+rVV10 energy and dipole of the stack in VASP, on 2×2 k-points (105 atoms): 1,951 s on 60 vCPUs (AMD EPYC).", "r²SCAN+rVV10 energy and dipole of the stack's lower sheet in VASP, on 2×2 k-points (48 atoms): 561 s on 60 vCPUs (Intel Xeon).", "r²SCAN+rVV10 energy and dipole of the stack's upper sheet in VASP, on 2×2 k-points (57 atoms): 664 s on 60 vCPUs (Intel Xeon)."]}